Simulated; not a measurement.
{"formula": "Ti2NiPt2CuAl2", "space_group": "P-4m2", "property": "electric field gradients and quadrupole couplings", "method": {"name": "r²SCAN", "program": "our DFT code", "known_error": "These runs use our DFT code's usual PAW data, as the ground state did."}, "notes": ["The gradients are for atoms at rest. Vzz is the tensor's principal value of largest size. A coupling is the size of eQVzz/h, for the isotope's tabulated quadrupole moment Q (Stone, IAEA, INDC(NDS)-0833, 2021). A site's number counts its element's sites in the structure's order.", "Spin–orbit coupling is left out, which can move the gradients at and beside Pt. In our tests it moved some heavy elements' by next to nothing, and Bi's in Bi₂Se₃ by over half.", "The gradients are those of the magnetic state, whose order, uneven filling of the orbitals or slight distortion can give a site a gradient or an asymmetry that the structure's symmetry forbids. Where it makes a site's atoms differ, the largest is given. An NQR line leaves out the hyperfine field of that order, which would split it."], "caution": "Some of these results are doubtful; see the notes after them.", "values": {"sites": {"Ti": {"Vzz_1e21_V_per_m2": 0.28, "asymmetry": 0.97, "isotope": "49Ti", "quadrupole_coupling_size_MHz": 1.69, "highest_NQR_line_MHz": 0.326}, "Ni": {"Vzz_1e21_V_per_m2": 2.46, "asymmetry": 0.0, "isotope": "61Ni", "quadrupole_coupling_size_MHz": 9.66, "highest_NQR_line_MHz": 4.83}, "Pt1": {"Vzz_1e21_V_per_m2": -3.71, "asymmetry": 0.0, "Vzz_axis": "along c"}, "Pt2": {"Vzz_1e21_V_per_m2": 5.28, "asymmetry": 0.0, "Vzz_axis": "along c"}, "Cu": {"Vzz_1e21_V_per_m2": -0.8, "asymmetry": 0.0, "isotope": "63Cu", "quadrupole_coupling_size_MHz": 4.23, "highest_NQR_line_MHz": 2.12}, "Al": {"Vzz_1e21_V_per_m2": 0.36, "asymmetry": 0.01, "isotope": "27Al", "quadrupole_coupling_size_MHz": 1.29, "highest_NQR_line_MHz": 0.386}}}, "structure": {"cell": {"a": 4.334, "c": 6.008}, "sites": [["Ti", "2g", 0, 0.5, 0.245], ["Ni", "1a", 0, 0, 0], ["Pt", "1b", 0.5, 0.5, 0], ["Pt", "1d", 0, 0, 0.5], ["Cu", "1c", 0.5, 0.5, 0.5], ["Al", "2g", 0, 0.5, 0.7506]], "relaxed_in": "r²SCAN", "starting_structure": "a calculated one from the Open Quantum Materials Database"}, "ground_state": {"method": "r²SCAN", "program": "our DFT code", "energy_above_hull_meV_per_atom": 9, "magnetic_order": "antiferromagnetic", "kind_of_order_is_decided_in_this_method": false}, "notes_on_the_results": {"notes": ["By Löwdin's projections in our DFT code, Pt1's d orbitals hold 8.94 electrons, and dxy + dx²−y² − (dxz + dyz)/2 − dz² is 0.00, with z along the axis of Vzz; Pt2's d orbitals hold 8.95 electrons, and dxy + dx²−y² − (dxz + dyz)/2 − dz² is +0.02, with z along the axis of Vzz. These counts move charge from anions to cations, so they compare only between sites with like neighbours, and to about 0.03 electron. A positive imbalance makes Vzz more positive, but uneven p orbitals, which aren't counted, often outweigh it.", "The gradient at Pt1 and Pt2 is what is left of large parts that cancel.", "The gradient at Ni is less sure than the known error says. In our repeats of gradients over 0.3 × 10²¹ V/m² that passed our other checks, our DFT code's and VASP's sizes differed by over a quarter at 17 of 48 sites of Ni, against 4% of the sites of most other elements.", "At Ti, Ni, Cu and Al, a coarser mesh of k-points may change the gradient by up to a quarter, or by 0.04 × 10²¹ V/m² where it is small.", "We haven't compared a gradient at Pt1 and Pt2 with measurement, so the known error doesn't cover it.", "Where the asymmetry is near 1, Vzz's sign and axis say little.", "The remaining notes are on the crystal's structure and ground state.", "The magnetic order is undecided, since the lowest states are too close to rank with confidence. Only some starts reach its moments, and DFT often gives such a metal moments that the real one lacks, so this one's may not be real."]}, "run_times": {"this_property": ["Our DFT code, r²SCAN single point with electric field gradients (16 atoms, 864 k-points, spin-polarised): 3.9 min on 16 vCPUs (Intel Xeon).", "Our DFT code, r²SCAN single point with electric field gradients on a coarser k-mesh as a check (16 atoms, 384 k-points, spin-polarised): 4.5 min on 4 vCPUs (Intel Xeon).", "Our DFT code, r²SCAN single point (16 atoms, 384 k-points, spin-polarised): 62 s on 16 vCPUs (AMD EPYC).", "Together these used 96 vCPU-minutes."]}}